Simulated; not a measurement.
{"series": "Ions by the loss of X from CaX2, in the gas", "what_changes": "the ligand X", "about": "These values are gathered from the members' own records, and the series may have further members that aren't given here. A pair of members is compared in the methods that have both. The methods disagree on it if two put it in opposite orders, each by more than any stated margin, and it's otherwise too close to tell if one is within that margin. Signs are counted likewise. A percentage is null where the mean size is within the margin. Agreement between methods doesn't show that they're right.", "quantities": [{"quantity": "the threshold at 0 K of dissociative attachment, with the electron on what is lost, in eV", "methods_and_checks": ["A threshold is the least energy that an electron has to bring for the parts at rest, with no barrier or resonance calculated, and a negative one means that the step gives out energy. Single points in PySCF, in a triple-zeta basis with diffuse functions (quadruple zeta for CCSD(T)), on ωB97X-D3(BJ) structures, with a shared spin–orbit shift and, unless the value is vertical, zero-point energy. A member may never have been made. Each ion has the lowest form that any start reached. Other isomers weren't searched for, and may lie lower. Thresholds of attachment aren't checked against measurements."], "members": [{"member": "e⁻ + Ca(allyl)2 → Ca(allyl) + allyl⁻ (X = allyl, allyl)", "ωB97M-V": 2.14, "PBE0-D3(BJ)": 2.04, "r²SCAN-D4": 2.1, "B2GP-PLYP-D3(BJ)": 2.04, "CCSD(T)": 2.1}, {"member": "e⁻ + CaH2 → CaH + H⁻ (X = H)", "ωB97M-V": 1.92, "PBE0-D3(BJ)": 1.78, "r²SCAN-D4": 1.77, "B2GP-PLYP-D3(BJ)": 1.89, "CCSD(T)": 1.88}, {"member": "e⁻ + CaMe2 → CaMe + CH3⁻ (X = Me)", "ωB97M-V": 2.21, "PBE0-D3(BJ)": 2.07, "r²SCAN-D4": 2.05, "B2GP-PLYP-D3(BJ)": 2.06, "CCSD(T)": 2.14}, {"member": "e⁻ + CaF2 → CaF + F⁻ (X = F)", "ωB97M-V": 2.71, "PBE0-D3(BJ)": 2.6, "r²SCAN-D4": 2.72, "B2GP-PLYP-D3(BJ)": 2.57, "CCSD(T)": 2.72}, {"member": "e⁻ + CaCl2 → CaCl + Cl⁻ (X = Cl)", "ωB97M-V": 1.43, "PBE0-D3(BJ)": 1.33, "r²SCAN-D4": 1.41, "B2GP-PLYP-D3(BJ)": 1.3, "CCSD(T)": 1.45}, {"member": "e⁻ + CaBr2 → CaBr + Br⁻ (X = Br)", "ωB97M-V": 1.14, "PBE0-D3(BJ)": 1.03, "r²SCAN-D4": 1.1, "B2GP-PLYP-D3(BJ)": 1.01, "CCSD(T)": 1.12}, {"member": "e⁻ + CaI2 → CaI + I⁻ (X = I)", "ωB97M-V": 0.76, "PBE0-D3(BJ)": 0.67, "r²SCAN-D4": 0.72, "B2GP-PLYP-D3(BJ)": 0.64, "CCSD(T)": 0.71}, {"member": "e⁻ + Ca(OH)2 → Ca(OH) + OH⁻ (X = OH, hydroxo)", "ωB97M-V": 2.98, "PBE0-D3(BJ)": 2.85, "r²SCAN-D4": 2.93, "B2GP-PLYP-D3(BJ)": 2.84, "CCSD(T)": 2.99}, {"member": "e⁻ + Ca(O2CH)2 → Ca(O2CH) + O2CH⁻ (X = O2CH, formato)", "ωB97M-V": 2.39, "PBE0-D3(BJ)": 2.23, "r²SCAN-D4": 2.3, "B2GP-PLYP-D3(BJ)": 2.29, "CCSD(T)": 2.39}], "agreement": {"margin": 0.05, "all methods": {"on_each_member's_sign": {"agree": 9, "disagree": 0}, "on_each_pair's_order": {"agree": 35, "disagree": 0, "too_close_to_tell": 1}}, "PBE0-D3(BJ) against ωB97M-V": {"on_each_member's_sign": {"agree": 9, "disagree": 0}, "on_each_pair's_order": {"agree": 35, "disagree": 0, "too_close_to_tell": 1}, "mean_difference": -0.12, "mean_absolute_difference_as_percent_of_the_mean_size": 6.1, "mean_absolute_difference_in_changes_between_members_as_percent_of_their_mean_size": 3.2}, "r²SCAN-D4 against ωB97M-V": {"on_each_member's_sign": {"agree": 9, "disagree": 0}, "on_each_pair's_order": {"agree": 35, "disagree": 0, "too_close_to_tell": 1}, "mean_difference": -0.0644, "mean_absolute_difference_as_percent_of_the_mean_size": 3.4, "mean_absolute_difference_in_changes_between_members_as_percent_of_their_mean_size": 7.5}, "B2GP-PLYP-D3(BJ) against ωB97M-V": {"on_each_member's_sign": {"agree": 9, "disagree": 0}, "on_each_pair's_order": {"agree": 35, "disagree": 0, "too_close_to_tell": 1}, "mean_difference": -0.116, "mean_absolute_difference_as_percent_of_the_mean_size": 5.9, "mean_absolute_difference_in_changes_between_members_as_percent_of_their_mean_size": 4.4}, "CCSD(T) against ωB97M-V": {"on_each_member's_sign": {"agree": 9, "disagree": 0}, "on_each_pair's_order": {"agree": 35, "disagree": 0, "too_close_to_tell": 1}, "mean_difference": -0.02, "mean_absolute_difference_as_percent_of_the_mean_size": 1.5, "mean_absolute_difference_in_changes_between_members_as_percent_of_their_mean_size": 4.3}}}, {"quantity": "the threshold at 0 K of dissociative ionisation, in eV", "methods_and_checks": ["A threshold is the least energy that an electron has to bring for the parts at rest, with no barrier or resonance calculated, and a negative one means that the step gives out energy. Single points in PySCF, in a triple-zeta basis with diffuse functions (quadruple zeta for CCSD(T)), on ωB97X-D3(BJ) structures, with a shared spin–orbit shift and, unless the value is vertical, zero-point energy. A member may never have been made. Each ion has the lowest form that any start reached. Other isomers weren't searched for, and may lie lower. The check that follows covers only the members that are marked as within it. On 16 measured thresholds of dissociative ionisation (of halomethanes, three hydrides and three carbonyls), ωB97M-V is off by a mean of 0.25 eV (2.1%), which passes the limit of 3% that was set beforehand, as do its trends."], "members": [{"member": "e⁻ + Ca(allyl)2 → Ca(allyl)⁺ + allyl + 2 e⁻ (X = allyl, allyl)", "ωB97M-V": 7.77, "PBE0-D3(BJ)": 7.7, "r²SCAN-D4": 7.62, "B2GP-PLYP-D3(BJ)": 7.82, "CCSD(T)": 7.88}, {"member": "e⁻ + CaH2 → CaH⁺ + H + 2 e⁻ (X = H)", "ωB97M-V": 8.22, "PBE0-D3(BJ)": 8.04, "r²SCAN-D4": 8.05, "B2GP-PLYP-D3(BJ)": 8.06, "CCSD(T)": 8.26}, {"member": "e⁻ + CaMe2 → CaMe⁺ + CH3 + 2 e⁻ (X = Me)", "ωB97M-V": 7.64, "PBE0-D3(BJ)": 7.49, "r²SCAN-D4": 7.34, "B2GP-PLYP-D3(BJ)": 7.52, "CCSD(T)": 7.7}, {"member": "e⁻ + CaF2 → CaF⁺ + F + 2 e⁻ (X = F)", "ωB97M-V": 11.77, "PBE0-D3(BJ)": 11.66, "r²SCAN-D4": 11.71, "B2GP-PLYP-D3(BJ)": 11.8, "CCSD(T)": 11.89}, {"member": "e⁻ + CaCl2 → CaCl⁺ + Cl + 2 e⁻ (X = Cl)", "ωB97M-V": 10.91, "PBE0-D3(BJ)": 10.83, "r²SCAN-D4": 10.85, "B2GP-PLYP-D3(BJ)": 10.85, "CCSD(T)": 10.98}, {"member": "e⁻ + CaBr2 → CaBr⁺ + Br + 2 e⁻ (X = Br)", "ωB97M-V": 10.27, "PBE0-D3(BJ)": 10.29, "r²SCAN-D4": 10.31, "B2GP-PLYP-D3(BJ)": 10.29, "CCSD(T)": 10.41}, {"member": "e⁻ + CaI2 → CaI⁺ + I + 2 e⁻ (X = I)", "ωB97M-V": 9.58, "PBE0-D3(BJ)": 9.61, "r²SCAN-D4": 9.6, "B2GP-PLYP-D3(BJ)": 9.58, "CCSD(T)": 9.66}, {"member": "e⁻ + Ca(OH)2 → Ca(OH)⁺ + OH + 2 e⁻ (X = OH, hydroxo)", "ωB97M-V": 10.05, "PBE0-D3(BJ)": 9.91, "r²SCAN-D4": 9.9, "B2GP-PLYP-D3(BJ)": 10.1, "CCSD(T)": 10.26}, {"member": "e⁻ + Ca(O2CH)2 → Ca(O2CH)⁺ + O2CH + 2 e⁻ (X = O2CH, formato)", "ωB97M-V": 11.25, "PBE0-D3(BJ)": 11.06, "r²SCAN-D4": 10.9, "B2GP-PLYP-D3(BJ)": 11.43, "CCSD(T)": 11.44}], "agreement": {"margin": 0.05, "all methods": {"on_each_member's_sign": {"agree": 9, "disagree": 0}, "on_each_pair's_order": {"agree": 35, "disagree": 0, "too_close_to_tell": 1}}, "PBE0-D3(BJ) against ωB97M-V": {"on_each_member's_sign": {"agree": 9, "disagree": 0}, "on_each_pair's_order": {"agree": 36, "disagree": 0}, "mean_difference": -0.0967, "mean_absolute_difference_as_percent_of_the_mean_size": 1.1, "mean_absolute_difference_in_changes_between_members_as_percent_of_their_mean_size": 5.1}, "r²SCAN-D4 against ωB97M-V": {"on_each_member's_sign": {"agree": 9, "disagree": 0}, "on_each_pair's_order": {"agree": 35, "disagree": 0, "too_close_to_tell": 1}, "mean_difference": -0.131, "mean_absolute_difference_as_percent_of_the_mean_size": 1.5, "mean_absolute_difference_in_changes_between_members_as_percent_of_their_mean_size": 8.6}, "B2GP-PLYP-D3(BJ) against ωB97M-V": {"on_each_member's_sign": {"agree": 9, "disagree": 0}, "on_each_pair's_order": {"agree": 36, "disagree": 0}, "mean_difference": -0.00111, "mean_absolute_difference_as_percent_of_the_mean_size": 0.8, "mean_absolute_difference_in_changes_between_members_as_percent_of_their_mean_size": 6.4}, "CCSD(T) against ωB97M-V": {"on_each_member's_sign": {"agree": 9, "disagree": 0}, "on_each_pair's_order": {"agree": 36, "disagree": 0}, "mean_difference": 0.113, "mean_absolute_difference_as_percent_of_the_mean_size": 1.2, "mean_absolute_difference_in_changes_between_members_as_percent_of_their_mean_size": 3.8}}}, {"quantity": "the threshold at 0 K of dissociative attachment, with the electron on what remains, in eV", "methods_and_checks": ["A threshold is the least energy that an electron has to bring for the parts at rest, with no barrier or resonance calculated, and a negative one means that the step gives out energy. Single points in PySCF, in a triple-zeta basis with diffuse functions (quadruple zeta for CCSD(T)), on ωB97X-D3(BJ) structures, with a shared spin–orbit shift and, unless the value is vertical, zero-point energy. A member may never have been made. Each ion has the lowest form that any start reached. Other isomers weren't searched for, and may lie lower. Thresholds of attachment aren't checked against measurements."], "members": [{"member": "e⁻ + Ca(allyl)2 → Ca(allyl)⁻ + allyl (X = allyl, allyl)", "ωB97M-V": 1.78, "PBE0-D3(BJ)": 1.67, "r²SCAN-D4": 1.76, "B2GP-PLYP-D3(BJ)": 1.71, "CCSD(T)": 1.65}, {"member": "e⁻ + CaH2 → CaH⁻ + H (X = H)", "ωB97M-V": 1.84, "PBE0-D3(BJ)": 1.56, "r²SCAN-D4": 1.71, "B2GP-PLYP-D3(BJ)": 1.63, "CCSD(T)": 1.66}, {"member": "e⁻ + CaMe2 → CaMe⁻ + CH3 (X = Me)", "ωB97M-V": 1.37, "PBE0-D3(BJ)": 1.16, "r²SCAN-D4": 1.17, "B2GP-PLYP-D3(BJ)": 1.17, "CCSD(T)": 1.2}, {"member": "e⁻ + CaF2 → CaF⁻ + F (X = F)", "ωB97M-V": 5.05, "PBE0-D3(BJ)": 4.89, "r²SCAN-D4": 5.18, "B2GP-PLYP-D3(BJ)": 4.98, "CCSD(T)": 5.01}, {"member": "e⁻ + CaCl2 → CaCl⁻ + Cl (X = Cl)", "ωB97M-V": 3.79, "PBE0-D3(BJ)": 3.71, "r²SCAN-D4": 3.96, "B2GP-PLYP-D3(BJ)": 3.65, "CCSD(T)": 3.68}, {"member": "e⁻ + CaBr2 → CaBr⁻ + Br (X = Br)", "ωB97M-V": 3.07, "PBE0-D3(BJ)": 3.09, "r²SCAN-D4": 3.35, "B2GP-PLYP-D3(BJ)": 3.02, "CCSD(T)": 3.02}, {"member": "e⁻ + CaI2 → CaI⁻ + I (X = I)", "ωB97M-V": 2.3, "PBE0-D3(BJ)": 2.36, "r²SCAN-D4": 2.57, "B2GP-PLYP-D3(BJ)": 2.26, "CCSD(T)": 2.21}, {"member": "e⁻ + Ca(OH)2 → Ca(OH)⁻ + OH (X = OH, hydroxo)", "ωB97M-V": 3.86, "PBE0-D3(BJ)": 3.66, "r²SCAN-D4": 3.87, "B2GP-PLYP-D3(BJ)": 3.8, "CCSD(T)": 3.86}, {"member": "e⁻ + Ca(O2CH)2 → Ca(O2CH)⁻ + O2CH (X = O2CH, formato)", "ωB97M-V": 5.06, "PBE0-D3(BJ)": 4.8, "r²SCAN-D4": 4.84, "B2GP-PLYP-D3(BJ)": 5.13, "CCSD(T)": 5.07}], "agreement": {"margin": 0.05, "all methods": {"on_each_member's_sign": {"agree": 9, "disagree": 0}, "on_each_pair's_order": {"agree": 33, "disagree": 3}}, "PBE0-D3(BJ) against ωB97M-V": {"on_each_member's_sign": {"agree": 9, "disagree": 0}, "on_each_pair's_order": {"agree": 33, "disagree": 1, "too_close_to_tell": 2}, "mean_difference": -0.136, "mean_absolute_difference_as_percent_of_the_mean_size": 4.9, "mean_absolute_difference_in_changes_between_members_as_percent_of_their_mean_size": 8.5}, "r²SCAN-D4 against ωB97M-V": {"on_each_member's_sign": {"agree": 9, "disagree": 0}, "on_each_pair's_order": {"agree": 33, "disagree": 1, "too_close_to_tell": 2}, "mean_difference": 0.0322, "mean_absolute_difference_as_percent_of_the_mean_size": 5.1, "mean_absolute_difference_in_changes_between_members_as_percent_of_their_mean_size": 13.8}, "B2GP-PLYP-D3(BJ) against ωB97M-V": {"on_each_member's_sign": {"agree": 9, "disagree": 0}, "on_each_pair's_order": {"agree": 34, "disagree": 1, "too_close_to_tell": 1}, "mean_difference": -0.0856, "mean_absolute_difference_as_percent_of_the_mean_size": 3.2, "mean_absolute_difference_in_changes_between_members_as_percent_of_their_mean_size": 5.9}, "CCSD(T) against ωB97M-V": {"on_each_member's_sign": {"agree": 9, "disagree": 0}, "on_each_pair's_order": {"agree": 34, "disagree": 0, "too_close_to_tell": 2}, "mean_difference": -0.0844, "mean_absolute_difference_as_percent_of_the_mean_size": 2.8, "mean_absolute_difference_in_changes_between_members_as_percent_of_their_mean_size": 5.0}}}]}